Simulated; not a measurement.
{"formula": "Ba3GaN3", "space_group": "P6_3/m", "property": "electric field gradients and quadrupole couplings", "method": {"name": "r²SCAN", "program": "dft", "known_error": "In our tests on 74 crystals, 83 quadrupole couplings of various elements lay typically 10% from the measured ones, and within 25% four times in five, though small ones can be far off."}, "notes": ["The gradients are for atoms at rest. Vzz is the tensor's principal value of largest size. A coupling is the size of eQVzz/h, for the isotope's tabulated quadrupole moment Q (Stone, IAEA, INDC(NDS)-0833, 2021)."], "caution": "Some of these results are doubtful; see the notes after them.", "structure": {"cell": {"a": 8.013, "c": 5.764}, "sites": [["Ba", "6h", 0.3615, 0.0691, 0.25], ["Ga", "2c", "1/3", "2/3", 0.25], ["N", "6h", 0.1085, 0.6914, 0.25]], "relaxed_in": "r²SCAN", "starting_structure": "a calculated one from the Materials Project"}, "values": {"sites": {"Ba": {"Vzz_1e21_V_per_m2": 20.2, "asymmetry": 0.15, "isotope": "137Ba", "quadrupole_coupling_size_MHz": 115, "highest_NQR_line_MHz": 57.8}, "Ga": {"Vzz_1e21_V_per_m2": 18.9, "asymmetry": 0.0, "Vzz_axis": "along c", "isotope": "69Ga", "quadrupole_coupling_size_MHz": 78.2, "highest_NQR_line_MHz": 39.1}, "N": {"Vzz_1e21_V_per_m2": 3.8, "asymmetry": 0.87, "isotope": "14N", "quadrupole_coupling_size_MHz": 1.88, "highest_NQR_line_MHz": 1.82}}}, "ground_state": {"method": "r²SCAN", "program": "dft", "energy_above_hull_meV_per_atom": 0, "magnetic_order": "none"}, "notes_on_the_results": {"notes": ["By Löwdin's projections, Ga's p orbital along the axis of Vzz holds 0.55 electrons, and the two across it 0.57 each on average. These counts move charge from anions to cations, so they compare only between sites with like neighbours, and to about 0.03 electron. In our tests an imbalance of under 0.2 electron followed the gradient poorly.", "Where the asymmetry is near 1, Vzz's sign and axis say little.", "The remaining notes are on the crystal's structure and ground state.", "At its size, the gap in r²SCAN is typically 20 to 40% too narrow, by our tests, and can be under half the real one."]}, "run_times": {"this_property": ["r²SCAN single point with electric field gradients (14 atoms, 175 k-points): 16 s on 4 vCPUs (AMD EPYC).", "r²SCAN single point (14 atoms, 175 k-points): 14 s on 4 vCPUs (AMD EPYC).", "Together these used 2.0 vCPU-minutes."]}}